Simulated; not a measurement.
{"formula": "Zr(AsO4)F", "space_group": "C2/m", "property": "relaxed structure and formation energy", "method": {"name": "r²SCAN", "program": "dft", "known_error": "On oxides and halides in our tests, it missed measured formation enthalpies by 0.07 eV per atom and volumes by 1% on average. Its competing phases and elements may have used any of our builds. Put on one zero, their energies agreed within 0.13 meV per atom in nine of ten, but about one magnetic run in fifty ended in another state."}, "notes": ["A learned potential took the relaxation's first steps, and DFT finished it. No distortion of lower symmetry was looked for, except any that an order of spins or orbitals brings, so the crystal may be unstable against one.", "The hull is built from a list of measured and predicted phases of these elements, in the same method. Most of those were relaxed by a learned potential and then loosely by DFT, which in a few left the potential's cell as it was.", "In our tests the cohesive energies of 22 transition metals missed by 0.4 eV per atom on average, and a compound carries its elements' errors in proportion.", "A label such as O1 counts that element's sites, in the structure's order.", "Our list of phases has no other structure of this formula, so none was compared.", "The gap in r²SCAN is typically 20 to 30% too narrow, by our tests."], "values": {"formation_energy_eV_per_atom": -2.607, "energy_above_hull_meV_per_atom": 0, "cohesive_energy_eV_per_atom": 5.58, "band_gap_eV": 5.19, "gap_is_direct": false, "least_direct_gap_eV": 5.23, "density_g_per_cm3": 4.55, "volume_Å3_per_atom": 13.0, "magnetic_order": "none", "dimensions_of_bonding": 3, "is_polar": false, "nearest_neighbours_Å": {"As–O": 1.65, "Zr–O": 2.06, "Zr–F": 2.09}, "neighbours": {"Zr": "6 O (4 at 2.06 to 2.13 and 2 at 2.40 Å) and 2 F at 2.09 and 2.23 Å", "As": "4 O (1 at 1.65, 1 at 1.66 and 2 at 1.71 Å) [AsO₄ tetrahedron, angles 94 to 116°]", "O1": "1 As at 1.65 Å and 1 Zr at 2.13 Å (As–O–Zr 146°)", "O2": "1 As at 1.66 Å and 1 Zr at 2.06 Å (As–O–Zr 160°)", "O3": "1 As at 1.71 Å and 2 Zr at 2.12 and 2.40 Å", "F": "2 Zr at 2.09 and 2.23 Å (115° apart)"}, "shortest_distances_of_other_pairs_Å": {"Zr–Zr": 3.65}, "lowest_mixture_of_other_formulas": [{"formula": "Zr2O(AsO4)2", "space_group": "C2/m", "share_of_atoms": 0.464, "formation_energy_eV_per_atom": -2.461, "structure_is_by_analogy": true}, {"formula": "ZrAs2O7", "space_group": "P2_1/c", "share_of_atoms": 0.357, "formation_energy_eV_per_atom": -2.053, "structure_is_by_analogy": true}, {"formula": "ZrF4", "space_group": "P2_1/c", "share_of_atoms": 0.179, "formation_energy_eV_per_atom": -4.045, "structure_is_from": "the Materials Project"}], "energy_above_that_mixture_meV_per_atom": -9}, "structure": {"cell": {"a": 8.833, "b": 6.705, "c": 6.443, "beta": 107.53}, "sites": [["Zr", "4i", 0.2155, 0, 0.1188], ["As", "4i", 0.3501, 0, 0.7072], ["O", "4i", 0.231, 0, 0.4547], ["O", "4i", 0.4574, 0, 0.2646], ["O", "8j", 0.1956, 0.3145, 0.1406], ["F", "4i", 0.0247, 0, 0.8334]], "relaxed_in": "r²SCAN", "before_relaxation": {"source": "a calculated one from the Alexandria database", "space_group": "C2/m", "cell": {"a": 8.965, "b": 6.803, "c": 6.534, "beta": 107.56}, "sites": [["Zr", "4i", 0.216, 0, 0.1175], ["As", "4i", 0.3497, 0, 0.7071], ["O", "4i", 0.2309, 0, 0.4529], ["O", "4i", 0.4569, 0, 0.2637], ["O", "8j", 0.1977, 0.315, 0.1396], ["F", "4i", 0.0232, 0, 0.8333]]}}, "notes_on_the_results": {"notes": ["Through its 6 O and 2 F, Zr shares edges with 3 Zr and 1 As, and corners with 4 As. Through its 4 O, As shares an edge with 1 Zr, and corners with 4 Zr.", "The formation energy is relative to ω-Zr (lower in r²SCAN than its usual form), black As (not its usual form), O₂ molecules and F₂ molecules.", "The relaxed crystal is itself among the listed phases, one from Alexandria.", "No moments survive from a start with parallel spins.", "The band gap is indirect, from a point near k = (0, 0.33, 0) to the zone-boundary point k = (1, 0, 0). The least direct gap lies at the zone-boundary point k = (1, 0, 0). Here k is in the reciprocal axes of the conventional cell."]}, "run_times": {"relaxation_and_ground_state": ["The learned potential PET-MAD, first guess at the structure, which DFT may not use (14 atoms): 17 s on 4 vCPUs (Intel Xeon).", "r²SCAN single point (14 atoms, 48 k-points, spin-polarised): 18 s on 4 vCPUs (AMD EPYC).", "r²SCAN single point (14 atoms, 243 k-points): 8 s on 16 vCPUs (AMD EPYC).", "r²SCAN relaxation (14 atoms, 48 k-points, 7 steps): 13 s on 4 vCPUs (AMD EPYC).", "r²SCAN single point with band energies (14 atoms, 48 k-points, bands at 106 k-points): 8 s on 16 vCPUs (AMD EPYC).", "r²SCAN single point with band energies (14 atoms, 48 k-points, bands at 30 k-points): 14 s on 4 vCPUs (AMD EPYC).", "Together these used 8.4 vCPU-minutes."]}}